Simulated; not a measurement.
{"formula": "YAgSe2", "space_group": "P2_12_12_1", "property": "electronic permittivity and Born charges", "method": {"name": "HSE06 perturbation theory, with the ions held, on the structure from r²SCAN", "program": "dft", "known_error": "In our tests of HSE06 on 19 crystals without moments, the electronic permittivity was typically 2% from the measured one, and at worst 35% too low."}, "notes": ["Those differ slightly, which adds to the error of any difference between the runs, and can by itself fail a check.", "The indices and the reflectance, at normal incidence, hold well below the gap and above the vibrations, and the polarisability is by Clausius and Mossotti's relation. A single permittivity is a mean over directions, and the single index and the reflectance follow from the mean electronic permittivity. The principal indices are listed lowest first, and the birefringence is their spread.", "Tensors have x along a and y in the plane of a and b, and a Born tensor is that of the atom at its site's listed position, with a row for each direction of the field. An element's sites are numbered in the structure's order.", "The structure's stability wasn't tested in HSE06.", "The remaining notes are on the crystal's structure and ground state.", "A real form can lie above another if it is made at high pressure or temperature. DFT can also misrank two forms, as r²SCAN puts rutile above anatase, and hcp Co above bcc.", "r²SCAN puts Cu's and Ag's filled d levels too high, so such a compound's gap is typically 0.6 to 1.1 eV too narrow, and can close."], "caution": "Some of these results are doubtful; see the notes after them.", "structure": {"cell": {"a": 4.243, "b": 6.821, "c": 13.787}, "sites": [["Ag", "4a", 0.005, 0.2051, 0.3743], ["Y", "4a", 0.2302, 0.7055, 0.3725], ["Se", "4a", 0.2305, 0.5905, 0.7262], ["Se", "4a", 0.2349, 0.991, 0.5258]], "relaxed_in": "r²SCAN", "starting_structure": "a calculated one from the Materials Project"}, "values": {"electronic_permittivity": 7.13, "refractive_index": 2.67, "principal_refractive_indices": [2.591, 2.705, 2.714], "birefringence": 0.123, "reflectance_below_the_gap": 0.207, "electronic_polarisability_Å3_per_formula_unit": 16.0, "electronic_permittivity_tensor": [[6.71, 0, 0], [0, 7.32, 0], [0, 0, 7.37]], "born_charges_e": [{"site": "Ag", "mean": 1.19, "tensor": [[0.89, -0.08, -0.02], [-0.06, 1.3, 0.04], [-0.07, -0.08, 1.37]]}, {"site": "Y", "mean": 4.01, "tensor": [[4.27, 0.3, 0.09], [-0.03, 3.7, 0.25], [-0.1, 0.29, 4.06]]}, {"site": "Se1", "mean": -2.61, "tensor": [[-2.56, 0.11, -0.07], [0.12, -2.63, 0.94], [-0.12, 0.92, -2.65]]}, {"site": "Se2", "mean": -2.58, "tensor": [[-2.59, 0, -0.31], [-0.02, -2.37, -0.09], [-0.23, -0.13, -2.79]]}]}, "ground_state": {"method": "r²SCAN", "program": "dft", "energy_above_hull_meV_per_atom": 10, "magnetic_order": "none"}, "notes_on_the_results": {"notes": ["The field's k-mesh was a little too coarse. So HSE06's response is corrected by two thirds of the change that r²SCAN shows from that mesh to a converged one, since HSE06's electronic permittivity changed by about that share in our tests. Uncorrected, the mean electronic permittivity is 7.06.", "The remaining notes are on the crystal's structure and ground state.", "The crystal lies 10 meV per atom above another structure of this formula, one built by analogy with a form of YAgTe₂, in space group P-42_1m."]}, "run_times": {"this_property": ["HSE06 single point (16 atoms, 12 k-points): 27 s on 16 vCPUs (AMD EPYC).", "HSE06 DFPT permittivity and Born charges with their ground state (16 atoms, 12 k-points): 18 min on 16 vCPUs (AMD EPYC).", "HSE06 DFPT permittivity and Born charges with their ground state (16 atoms, 40 k-points): 32 min on 32 vCPUs (AMD EPYC).", "r²SCAN DFPT permittivity and Born charges with their ground state, 2 runs (16 atoms): 95 s (12 k-points) and 7.3 min (40 k-points) on 16 vCPUs.", "r²SCAN DFPT permittivity and Born charges with their ground state (16 atoms, 48 k-points, further k-points of its own for the field's response): 81 s on 16 vCPUs (AMD EPYC).", "Together these used 25 vCPU-hours."]}}